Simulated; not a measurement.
{"formula": "RuAl", "space_group": "Pm-3m", "property": "relaxed structure and ground state", "method": {"name": "PBE0", "program": "dft", "in_general": "The crystal is relaxed with density functional theory in a plane-wave PAW code, using PBE0, a hybrid functional with a quarter of exact exchange, with spin. DFT starts from a learned potential's guess (PET-MAD or PET-OMat) where that lies near the starting structure, and from the starting structure too where the guess goes far. A few collinear magnetic orders are tried wherever a moment survives, and the relaxation keeps the starting symmetry unless such an order lowers it. All this is at 0 K, for perfectly ordered crystals, without zero-point energy, spin–orbit coupling, a Hubbard U or long-range dispersion forces. Here r²SCAN relaxes each crystal first and searches its magnetic orders. PBE0 then relaxes it again on a coarser k-mesh, and its energy is corrected to the usual mesh by the change that r²SCAN shows between the two. In HSE06, where we tested it, that leaves an error of about 2 meV per atom in an insulator, and up to 20 in a metal. Where both functionals give a crystal no moments and a gap of over 0.15 eV, and r²SCAN shows that the coarser mesh displaces its structure, that is corrected in the same way."}, "notes": ["PBE0 began from r²SCAN's result, and ran on a coarser k-mesh. Its energy is corrected to the usual mesh by the change that r²SCAN shows between the two, which in a metal leaves it uncertain by 5 to 20 meV per atom."], "structure": {"cell": {"a": 2.972}, "sites": [["Ru", "1a", 0, 0, 0], ["Al", "1b", 0.5, 0.5, 0.5]], "relaxed_in": "PBE0", "starting_structure": "a measured one from the Crystallography Open Database", "before_relaxation": {"space_group": "Pm-3m", "cell": {"a": 2.992}, "sites": [["Ru", "1a", 0, 0, 0], ["Al", "1b", 0.5, 0.5, 0.5]]}}, "values": {"volume_Å3_per_atom": 13.13, "density_g_per_cm3": 8.1, "formation_energy_eV_per_atom": -0.845, "band_gap_eV": 0.0, "magnetic_order": "ferromagnetic", "net_spin_moment_μB_per_formula_unit": 0.19, "largest_atomic_spin_moment_μB": 0.2}, "measured": ["Measured at an unlisted temperature: a = 2.992 Å (Acta Metallurgica 41, 863, 1993; COD 1527371). The relaxed volume is 2.0% smaller."], "notes_on_the_results": {"notes": ["Relaxed RuAl: space group Pm-3m, 2 atoms in the primitive cell, 13.13 Å³ per atom, 8.10 g/cm³", "Neighbours: Ru has 8 Al at 2.57 Å and 6 Ru at 2.97 Å. Al has 8 Ru at 2.57 Å and 6 Al at 2.97 Å.", "Formation energy: −0.845 eV per atom, from hcp Ru (space group P6_3/mmc) and fcc Al (space group Fm-3m).", "Magnetism: ferromagnetic, with a net moment of 0.19 μB per formula unit (μ₀M = 0.085 T). The moments within atomic spheres, whose radii are about 0.4 of each atom's shortest bond and so grow with it, are Ru 0.20 μB. r²SCAN gives smaller moments or none. These came from a start with parallel high spins in PBE0, which ended 4 meV per atom below its run from r²SCAN's state, before any atom moved. Opposed spins of that size weren't tried, so they may lie lower.", "r²SCAN had relaxed the crystal to 13.26 Å³ per atom.", "Band gap (PBE0): none, so it is a metal."]}, "run_times": {"this_calculation": ["r²SCAN single point, 14 runs: from 1 s (2 atoms, 2,048 k-points, light settings) to 14 s (2 atoms, 8,788 k-points, spin-polarised) on 4 vCPUs, summing to 84 s.", "r²SCAN relaxation, 2 runs (2 atoms): 6 s (3,456 k-points, 4 steps) and 16 s (8,788 k-points, 3 steps) on 4 vCPUs.", "PBE0 single point, 3 runs (2 atoms, 13×13×13 k-mesh): from 26 s to 55 s (spin-polarised) on 16 vCPUs (AMD EPYC), summing to 2.2 min.", "PBE0 relaxation, 2 runs (2 atoms, 13×13×13 k-mesh, 4 steps): 81 s and 2.3 min (spin-polarised) on 16 vCPUs (AMD EPYC).", "Together these used 1.7 vCPU-hours."]}}